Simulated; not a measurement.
{"formula": "Cu2CdGeTe4", "space_group": "I-42m", "property": "band gap", "method": {"name": "HSE06, without phonons or spin–orbit coupling, but for the values that name the coupling", "program": "dft", "known_error": "In our tests on 80 compounds of Cu or Ag, HSE06 missed the measured gap by 0.35 eV on average, and was usually too narrow."}, "notes": ["The change that spin–orbit coupling makes to the gap is from HSE06 made self-consistent with it.", "Coordinates of k are in the reciprocal axes of the conventional cell."], "values": {"band_gap_eV": 0.68, "gap_type": "indirect", "valence_top_at": "Γ", "conduction_bottom_at": "zone-boundary point k = (0.5, 0.5, 0)", "least_direct_gap_eV": 0.74, "least_direct_gap_at": "Γ", "band_gap_with_spin_orbit_eV": 0.46, "least_direct_gap_with_spin_orbit_eV": 0.49}, "structure": {"cell": {"a": 6.151, "c": 11.918}, "sites": [["Cu", "4d", 0, 0.5, 0.25], ["Cd", "2a", 0, 0, 0], ["Ge", "2b", 0, 0, 0.5], ["Te", "8i", 0.2359, 0.2359, 0.3622]], "relaxed_in": "r²SCAN+rVV10", "starting_structure": "a calculated one from the Materials Project"}, "ground_state": {"method": "r²SCAN+rVV10", "program": "dft", "energy_above_hull_meV_per_atom": 13, "band_gap_eV": 0.16, "band_gap_with_spin_orbit_eV": 0.0, "magnetic_order": "none"}, "run_times": {"this_property": ["HSE06 single point with band energies, 2 runs (8 atoms, 75 k-points): 34 s (bands at 1 k-point) and 46 s (bands at 3 k-points) on 16 vCPUs (AMD EPYC).", "HSE06 single point (8 atoms, 75 k-points): 26 s on 16 vCPUs (AMD EPYC).", "HSE06+SOC single point with band energies, 2 runs (8 atoms, 75 k-points): 3.4 min (bands at 1 k-point) and 4.1 min (bands at 3 k-points) on 32 vCPUs.", "Together these used 4.4 vCPU-hours."]}}